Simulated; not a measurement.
{"formula": "CsNaLaF5", "space_group": "C2/c", "property": "effective masses", "method": {"name": "r²SCAN without spin–orbit coupling or phonons, as the bare bands' conductivity masses, averaged over each edge's carriers at 300 K", "program": "The DFT code and BoltzTraP2 26.3.1", "known_error": "We have no test on bands as narrow as its holes', whose masses depend strongly on the functional, and whose real carriers often hop as small polarons, while in our tests the electrons' masses of 12 semiconductors were 8% off HSE06's."}, "notes": ["A carrier's mass is the harmonic mean over directions.", "The distance to the next band is the least at one k-point, among the states within 0.1 eV of the edge.", "Values are capped at 50 mₑ. A heavier mass is only rough, and the interpolation's noise can make it far too light.", "Coordinates of k are in the reciprocal axes of the conventional cell.", "The remaining notes are on the crystal's structure and ground state.", "The gap of a halide in r²SCAN is typically 25 to 35% too narrow, by our tests."], "structure": {"cell": {"a": 8.067, "b": 11.132, "c": 8.938, "beta": 112.83}, "sites": [["Cs", "4e", 0, 0.3354, 0.25], ["Na", "4e", 0, 0.6855, 0.25], ["La", "4a", 0, 0, 0], ["F", "4e", 0, 0.0677, 0.25], ["F", "8f", 0.091, 0.1919, 0.6012], ["F", "8f", 0.2021, 0.4416, 0.9073]], "relaxed_in": "r²SCAN", "starting_structure": "a calculated one from the Alexandria database"}, "values": {"electron_mass_mₑ": 0.6, "electron_masses_by_direction_mₑ": {"at 10° from [10−1]": 0.55, "across that direction": 0.63}, "electron_density_of_states_mass_mₑ": 0.6, "effective_density_of_conduction_states_at_300_K_per_cm3": 1.2e+19, "conduction_bottom_at": "Γ", "distance_to_the_next_conduction_band_eV": 0.61, "hole_mass_mₑ": 10, "hole_masses_by_direction_mₑ": {"at 8° from the normal to the bc plane": 3.6, "at 8° from c": "over 50", "along b": "over 50"}, "hole_density_of_states_mass_mₑ": 15, "effective_density_of_valence_states_at_300_K_per_cm3": 1.4e+21, "valence_top_at": "zone-boundary point k = (0, 1, 0)", "distance_to_the_next_valence_band_eV": 0.0}, "ground_state": {"method": "r²SCAN", "program": "dft", "energy_above_hull_meV_per_atom": 109, "magnetic_order": "none"}, "notes_on_the_results": {"notes": ["Holes, whose edge lies at the zone-boundary point k = (0, 1, 0): 3.65 mₑ at 8° from the normal to the bc plane, 110 at 8° from c and 120 along b, with a harmonic mean of 10.3. Their density-of-states mass, with all bands and valleys, is 14.6 mₑ. At the edge's own wavevector, the next band lies 0.12 eV lower. Among the states within 0.1 eV of the edge, that vertical distance falls to zero."]}, "run_times": {"this_property": ["r²SCAN single point with band energies, 5 runs (16 atoms, 30 k-points): from 4 s (bands at 55 k-points) to 25 s (bands at 132 k-points) on 16 vCPUs, summing to 79 s.", "BoltzTraP2, band interpolation and Boltzmann transport (16 atoms, 14 bands, 444 irreducible k-points): 7 s on 4 vCPUs (AMD EPYC).", "Together these used 22 vCPU-minutes."]}}